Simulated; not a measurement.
{"formula": "Rb2Np2SnSe6", "space_group": "C2/m", "property": "Mössbauer parameters", "of": {"nucleus": "119Sn"}, "method": {"name": "r²SCAN+rVV10", "program": "dft", "known_error": "In our tests its isomer shifts missed 27 measured ones by 0.12 mm/s on average, and its splittings were typically a quarter off, and too large for tin(II)."}, "notes": ["The parameters are for atoms at rest. Velocities are for the γ ray of 23.87 keV. The splitting has the sign of eQVzz, for the excited level's tabulated quadrupole moment Q of −132 mb (Stone, IAEA, INDC(NDS)-0833, 2021).", "The hyperfine field rests on the calculated magnetic order, leaves out its orbital and dipolar parts, and isn't given as a value. At Sb in Pd₂MnSb it was 15% too large (Phys. Rev. C 13, OSTI 7362589).", "The isomer shift is against CaSnO₃ or SnO₂, from the density at the nucleus by a straight line that is fitted to the measured shifts of 27 sites. How well it ranks similar crystals hasn't been tested.", "Spin–orbit coupling is left out, which can move the gradients at and beside Np and Sn. In our tests it moved some heavy elements' by next to nothing, and Bi's in Bi₂Se₃ by over half.", "The gradients are those of the magnetic state, whose order, uneven filling of the orbitals or slight distortion can give a site a gradient or an asymmetry that the structure's symmetry forbids.", "The remaining notes are on the crystal's structure and ground state.", "A partly filled 5f shell has several states in r²SCAN, and a calculation can end in one that is up to 0.1 eV per atom above the lowest, with another gap and another ranking of the magnetic orders.", "The ground state's moments on neptunium are the spins alone, without the orbital moments that spin–orbit coupling brings. The real moments on neptunium, and their order, may be quite different, or they may vanish.", "r²SCAN puts the filled 5f levels of neptunium too high and the empty ones too low, so the real gap may be much wider than r²SCAN's.", "r²SCAN+rVV10 can choose the wrong magnetic order, or give one to a crystal that really has none."], "caution": "The crystal's structure or ground state is in some doubt; see the notes after the results.", "structure": {"cell": {"a": 7.322, "b": 12.73, "c": 8.253, "beta": 106.09}, "sites": [["Rb", "4g", 0, 0.1591, 0], ["Np", "4h", 0, 0.3339, 0.5], ["Sn", "2c", 0, 0, 0.5], ["Se", "4i", 0.2906, 0, 0.3045], ["Se", "8j", 0.2351, 0.1755, 0.6937]], "relaxed_in": "r²SCAN+rVV10", "starting_structure": "a calculated one from the Alexandria database"}, "values": {"sites": {"Sn": {"isomer_shift_mm_per_s": 3.86, "quadrupole_splitting_mm_per_s": 0.15, "Vzz_1e21_V_per_m2": -1.75, "asymmetry": 0.37, "Vzz_axis": "at 74° to its shortest bond (to Se)", "contact_hyperfine_field_T": null}}}, "ground_state": {"method": "r²SCAN+rVV10", "program": "dft", "energy_above_hull_meV_per_atom": 31, "magnetic_order": "antiferromagnetic"}, "notes_on_the_results": {"notes": ["At Sn the calculation gives a contact hyperfine field of size 2.8 T.", "By Löwdin's projections, Sn's valence shell holds 1.91 s and 1.67 p electrons, of which the p orbital along the axis of Vzz holds 0.58 electrons, and the two across it 0.54 each on average. These counts move charge from anions to cations, so they compare only between sites with like neighbours, and to about 0.03 electron. In our tests an imbalance of under 0.2 electron followed the gradient poorly. In a few test crystals an s electron was worth about +3.6 mm/s of shift, and a p electron −0.4.", "The remaining notes are on the crystal's structure and ground state.", "The ground state's band edges weren't searched for again with spin–orbit coupling, so its gap with that may be too wide."]}, "run_times": {"this_property": ["r²SCAN+rVV10 single point with electric field gradients (22 atoms, 72 k-points, spin-polarised): 19 min on 16 vCPUs (Intel Xeon).", "r²SCAN+rVV10 single point (22 atoms, 72 k-points, spin-polarised): 17 min on 16 vCPUs (Intel Xeon).", "Together these used 9.5 vCPU-hours."]}}